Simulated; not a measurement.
{"formula": "MnZrBr6", "space_group": "P-31c", "property": "electric field gradients and quadrupole couplings", "method": {"name": "r²SCAN+U+rVV10 (U = 1.7 eV on Mn)", "program": "dft", "known_error": "In our tests on 74 crystals, none a known magnet or with a U, 83 quadrupole couplings lay typically 10% from the measured ones, but small ones can be far off, and in four salts with nearly degenerate d orbitals Fe's Mössbauer splittings were mostly 1.6 to 3 times too large."}, "notes": ["The gradients are for atoms at rest. Vzz is the tensor's principal value of largest size. A coupling is the size of eQVzz/h, for the isotope's tabulated quadrupole moment Q (Stone, IAEA, INDC(NDS)-0833, 2021).", "The gradients are those of the magnetic state, whose order, uneven filling of the orbitals or slight distortion can give a site a gradient or an asymmetry that the structure's symmetry forbids. Where it makes a site's atoms differ, the largest is given. An NQR line leaves out the hyperfine field of that order, which would split it.", "The remaining notes are on the crystal's structure and ground state.", "In our tests on five chlorides and bromides, the gap in r²SCAN with a U was up to 1.5 eV too narrow.", "r²SCAN+U+rVV10 can choose the wrong magnetic order, or give one to a crystal that really has none."], "values": {"sites": {"Mn": {"Vzz_1e21_V_per_m2": 0.062, "asymmetry": 0.0, "isotope": "55Mn", "quadrupole_coupling_size_MHz": 0.493, "highest_NQR_line_MHz": 0.148}, "Zr": {"Vzz_1e21_V_per_m2": -0.189, "asymmetry": 0.0, "isotope": "91Zr", "quadrupole_coupling_size_MHz": 0.804, "highest_NQR_line_MHz": 0.241}, "Br": {"Vzz_1e21_V_per_m2": -13.1, "asymmetry": 0.4, "Vzz_axis": "at 89° to its shortest bond (to Zr)", "isotope": "79Br", "quadrupole_coupling_size_MHz": 97.8, "highest_NQR_line_MHz": 50.2}}}, "structure": {"cell": {"a": 6.669, "c": 12.454}, "sites": [["Mn", "2a", 0, 0, 0.25], ["Zr", "2c", "1/3", "2/3", 0.25], ["Br", "12i", 0.0175, 0.3394, 0.1272]], "relaxed_in": "r²SCAN+U+rVV10 (U = 1.7 eV on Mn)", "starting_structure": "a calculated one, made by putting other elements into a structure from the Materials Project or the Crystallography Open Database and relaxing it with the learned potential PET-OMat"}, "ground_state": {"method": "r²SCAN+U+rVV10", "program": "dft", "energy_above_hull_meV_per_atom": 0, "magnetic_order": "antiferromagnetic"}, "notes_on_the_results": {"notes": ["By Löwdin's projections, Br's p orbital along the axis of Vzz holds 1.87 electrons, and the two across it 1.77 each on average. These counts move charge from anions to cations, so they compare only between sites with like neighbours, and to about 0.03 electron. In our tests an imbalance of under 0.2 electron followed the gradient poorly."]}, "run_times": {"this_property": ["r²SCAN+U+rVV10 single point with electric field gradients (16 atoms, 108 k-points, spin-polarised): 56 s on 16 vCPUs (Intel Xeon).", "r²SCAN+U+rVV10 single point (16 atoms, 108 k-points, spin-polarised): 76 s on 16 vCPUs (Intel Xeon).", "Together these used 35 vCPU-minutes."]}}